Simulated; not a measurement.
{"formula": "HfNiRhCu", "space_group": "Pmmm", "property": "Bader charges", "method": {"name": "r²SCAN, with Bader's analysis of the density", "program": "our DFT code", "known_error": "In our tests on over 100 crystals, our DFT code's and VASP's mean charges of an element differed by 0.01 e in the median, and by about 0.3 e at most, in perchlorates, where our DFT code's match a calculation with all the electrons."}, "notes": ["A Bader charge is not an oxidation state: in a salt it's usually smaller, and in an alloy it also counts how the atoms share the space.", "Our own script averages the atoms' charges, and gives any maximum of the density on a bond between two like atoms of a non-metal or metalloid to those atoms.", "Electrons between the atoms, as in an electride, count as an atom's unless the density has a maximum there.", "The values leave out spin–orbit coupling."], "structure": {"cell": {"a": 3.6, "b": 3.882, "c": 3.951}, "sites": [["Hf", "1a", 0, 0, 0], ["Ni", "1d", 0.5, 0, 0.5], ["Rh", "1f", 0.5, 0.5, 0], ["Cu", "1g", 0, 0.5, 0.5]], "relaxed_in": "r²SCAN", "starting_structure": "a calculated one from the Alexandria database"}, "values": {"mean_charges_e": {"Hf": 1.67, "Ni": -0.47, "Rh": -0.96, "Cu": -0.24}, "mean_basin_volumes_Å3": {"Hf": 12.1, "Ni": 13.2, "Rh": 17.3, "Cu": 12.6}}, "ground_state": {"method": "r²SCAN", "program": "our DFT code", "energy_above_hull_meV_per_atom": 8, "magnetic_order": "none"}, "run_times": {"this_property": ["Our DFT code, r²SCAN single point with Bader charges (4 atoms, 3,744 k-points): 47 s on 4 vCPUs (AMD EPYC)."]}}